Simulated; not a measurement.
{"formula": "C24H28B2N4Ni", "space_group": "P-1", "property": "orbital make-up of the electronic states", "method": {"name": "r²SCAN+rVV10, with Löwdin's projections of the states", "program": "our DFT code", "known_error": "In our tests on 61 crystals, our DFT code and VASP agreed within 0.05 eV on a centre and 1 point on a share nine times in ten, but another choice of orbitals often changes a share by 10 to 60% of itself, and typically moves a centre by 0.1 eV, or by 0.3 for an early metal's d and 0.7 for a metal's p."}, "notes": ["Our DFT code projects the states on free atoms' orbitals, made orthogonal by Löwdin's method, and our own script averages over energy, so counts and shares are approximate.", "A shell's centre is the mean energy of the middle 80% of its filled states, over all its element's atoms, and its marks are the means around their 10% and 90% points. Its count includes its share of the bonds, so a formally empty shell has one too.", "Energies are from the valence-band top, and states are counted down to −12 eV. A shell may have gaps between its marks, so its centre is a mean and needn't be a level. Weight in a distant band can pull a mark far out, and the centre too.", "The shares of the highest filled and the lowest empty state are means over any states that are degenerate with them. Those within 0.3 eV can differ, since a flatter band nearby can outweigh that state.", "The rest of the states lies in shells that aren't named, such as most elements' outer s, or in no orbital, as between the atoms. Most metals' empty p shells aren't projected on, so their neighbours' counts and shares take in part of that weight.", "The remaining notes are on the crystal's structure and ground state.", "In a crystal of molecules, the gap in r²SCAN+rVV10 was typically 35 to 45% narrower than by G₀W₀ in our tests."], "caution": "Some of these results are doubtful; see the notes after them.", "structure": {"cell": {"a": 7.461, "b": 8.663, "c": 9.251, "alpha": 115.77, "beta": 96.73, "gamma": 94.29}, "sites": [["N", "2i", 0.104, 0.1269, 0.2212], ["N", "2i", 0.2056, 0.8828, 0.9624], ["H", "2i", 0.0821, 0.3981, 0.9324], ["H", "2i", 0.0672, 0.3599, 0.2179], ["H", "2i", 0.1343, 0.2109, 0.9499], ["H", "2i", 0.1465, 0.2248, 0.7674], ["H", "2i", 0.1604, 0.7654, 0.4183], ["H", "2i", 0.2131, 0.5395, 0.5055], ["H", "2i", 0.2332, 0.6064, 0.2491], ["H", "2i", 0.2451, 0.9437, 0.7746], ["H", "2i", 0.2855, 0.0664, 0.5362], ["H", "2i", 0.3215, 0.388, 0.6704], ["H", "2i", 0.3802, 0.7997, 0.3756], ["H", "2i", 0.3921, 0.3756, 0.1319], ["H", "2i", 0.4463, 0.6463, 0.0944], ["H", "2i", 0.5075, 0.7804, 0.7049], ["Ni", "1a", 0, 0, 0], ["B", "2i", 0.1474, 0.8292, 0.2055], ["C", "2i", 0.0672, 0.2564, 0.8663], ["C", "2i", 0.12, 0.3008, 0.2929], ["C", "2i", 0.1627, 0.0387, 0.3041], ["C", "2i", 0.1999, 0.3998, 0.4535], ["C", "2i", 0.2398, 0.1354, 0.4683], ["C", "2i", 0.2376, 0.7467, 0.3192], ["C", "2i", 0.2567, 0.8039, 0.0562], ["C", "2i", 0.2601, 0.3147, 0.5433], ["C", "2i", 0.2944, 0.8748, 0.8414], ["C", "2i", 0.4039, 0.71, 0.0206], ["C", "2i", 0.4399, 0.7837, 0.8034], ["C", "2i", 0.4947, 0.6982, 0.8946]], "relaxed_in": "r²SCAN+rVV10", "starting_structure": "a measured one from the Crystallography Open Database"}, "values": {"filled_shells": {"N 2p": {"electrons_per_atom": 3.5, "centre_eV": -5.74, "lower_mark_eV": -10.5, "upper_mark_eV": -2.7}, "H 1s": {"electrons_per_atom": 0.7, "centre_eV": -5.92, "lower_mark_eV": -10.6, "upper_mark_eV": -3.3}, "Ni 3d": {"electrons_per_atom": 8.5, "centre_eV": -1.15, "lower_mark_eV": -4.6, "upper_mark_eV": 0.0}, "B 2p": {"electrons_per_atom": 2.0, "centre_eV": -3.27, "lower_mark_eV": -8.9, "upper_mark_eV": -1.5}, "C 2p": {"electrons_per_atom": 2.9, "centre_eV": -5.22, "lower_mark_eV": -9.7, "upper_mark_eV": -1.9}}, "shares_within_0.3_eV_of_the_valence_band_top_percent": {"Ni 3d": 82, "C 2p": 5, "N 2p": 3, "H 1s": 1, "the rest": 9}, "shares_within_0.3_eV_of_the_conduction_band_bottom_percent": {"C 2p": 43, "N 2p": 23, "Ni 3d": 22, "H 1s": 2, "B 2p": 1, "the rest": 9}, "shares_of_the_highest_filled_state_percent": {"Ni 3d": 82, "C 2p": 5, "N 2p": 3, "H 1s": 1, "the rest": 9}, "shares_of_the_lowest_empty_state_percent": {"C 2p": 71, "N 2p": 20, "H 1s": 1, "the rest": 7}}, "ground_state": {"method": "r²SCAN+rVV10", "program": "our DFT code", "energy_above_hull_meV_per_atom": 212, "magnetic_order": "none"}, "notes_on_the_results": {"notes": ["What a shell has below the lowest energy that is counted, as in the 2s bands of N, O and F, is left out, so its count can be short. That limit may run through a band here, so the marks and centres of N 2p and H 1s may depend on it.", "The remaining notes are on the crystal's structure and ground state.", "Its volume ends 7% smaller than in the measured structure from which it began. The calculation leaves out thermal and zero-point expansion."]}, "run_times": {"this_property": ["Our DFT code, r²SCAN+rVV10 single point with density of states (59 atoms, 48 k-points, 392-point k-mesh for the density of states): 5.0 min on 16 vCPUs (Intel Xeon)."]}}